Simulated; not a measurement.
{"property": "adsorption energy", "adsorbate": "Si2Cl6", "adsorbate_name": "hexachlorodisilane", "adsorbate_formula": "Cl6Si2", "surface": "a free monolayer of WS₂", "series": ["Adsorption of Si2Cl6 on layered materials, changing the material"], "definition": "The energy of the slab with one adsorbate, less those of the relaxed clean slab and the free adsorbate, so that a negative one means binding. It has no zero-point, thermal or spin–orbit term.", "method": "Plane-wave PAW DFT, with a dipole correction and Gaussian smearing of 0.01 eV, extrapolated to none. r²SCAN+rVV10 relaxed the slabs at a cutoff of 570 eV with a shifted 2×2 mesh. rev-vdW-DF2, RPBE-D3, HSE06-D3 and ωB97M-V are self-consistent single points on those structures, at 510 eV (570 for ωB97M-V). D3 is the dftd3 library's, with zero damping for RPBE and Becke–Johnson damping for HSE06. The free adsorbate is in a box, at Γ. The DFT code's cutoffs are the middle of a smooth edge, and its single points have its search for lower electronic states. The slab's runs have no spin, and that with the adsorbate was tested for a magnetic state.", "slab": "The sheet has the bulk crystal's lattice, and one atom is held so that it can't drift. Its cell has 32 S and 16 W, and one adsorbate on one side, which is 0.72 per nm².", "search": "The learned potential PET-MAD with D3 and another learned potential proposed poses from 240 starts and 48 further moves. DFT took a few steps in 10 trials, and went on to relax 4. The search was for the whole molecule, and didn't look for its reactions, whose products may lie much lower. Starts were put in contact, so a barrier may lie between the gas and a structure here.", "known_errors": "Against 9 measured energies of hydrocarbons, N₂ and CO on graphite or graphene, r²SCAN+rVV10 passed our check. It missed them by 0.01 eV on average (3% of their mean), and changes between like cases by 0.02 eV (7%). The other methods' errors in the energies were 6% in rev-vdW-DF2 and 6% in RPBE-D3. None of those adsorbates had Cl or Si, so this case counts as unchecked. In 76 adsorptions of molecules on silicon and, less often, its oxide and nitride, mostly weak ones, the mean differences from our values corrected to CCSD(T) were 8% (0.05 eV) for r²SCAN+rVV10, 10% for rev-vdW-DF2, 12% for ωB97M-V, 15% for RPBE-D3 and 17% for HSE06-D3. In 70 random cases, two searches that were at least as thorough as this one differed by over 0.05 eV in five (by up to 1.2 eV, or about 50%), and in a sixth only one of them found a minimum with the molecule whole. So a lower structure is missed in a few per cent or more. In 25 cases, 1.3 to 2 times the area moved the energy by 0.02 eV on average (1%), and 0.19 at most. In 27 cases on nine crystalline faces, a slab half as thick again moved it by 0.01 eV on average (1%) and 0.08 at most, but on rutile TiO₂(110) the thickness moved it by up to 0.3 eV (12%).", "adsorption_energy_eV": {"r²SCAN+rVV10": -0.47, "rev-vdW-DF2": -0.46, "RPBE-D3": -0.55, "HSE06-D3": -0.86, "ωB97M-V": -0.62}, "agreement": "The 5 functionals agree on the sign. They span 0.40 eV, or 85% of r²SCAN+rVV10's value.", "in_r²SCAN+rVV10": {"geometry": {"about": "A bond here is a distance within 0.4 Å of the sum of two covalent radii, or 0.3 Å with H.", "binding": "No atom of it is within bonding distance of the surface, and it has no ordinary hydrogen bond.", "pair_that_comes_nearest_to_a_bond_ang": {"adsorbate Cl to surface S": 3.67}, "height_of_its_lowest_Cl_over_the_outermost_S_ang": 3.24, "its_most_changed_bonds_free_and_adsorbed_ang": {"Si–Si": [[2.327, 2.358]], "Si–Cl": [[2.033, 2.035], [2.034, 2.035], [2.034, 2.035], [2.034, 2.035]]}, "largest_move_in_the_slab_but_for_H_ang": {"S": 0.01}, "shortest_distance_to_its_periodic_images_ang": 7.8}, "parts_of_the_energy_eV": {"straining_the_slab": 0.0, "straining_the_adsorbate": 0.07, "joining_the_two_in_those_shapes": -0.54}, "rVV10's_term_within_the_whole_eV": -0.44, "bader_charges_e": {"net_on_the_adsorbate's_atoms": 0.0}, "dipole_of_the_free_adsorbate_debye": 0.0, "shift_of_the_vacuum_level_on_adsorption_eV": -0.06, "structure": {"about": "In Å, from the slab's nearest atom, with z along the outward normal.", "cell_ang": [[12.682, 0.0, 0.0], [-6.341, 10.983, 0.0], [0.0, 0.0, 24.0]], "adsorbate": ["Si 3.11 1.57 4.20", "Cl 1.51 4.65 3.24", "Si 3.16 3.92 4.19", "Cl 3.17 4.62 6.10", "Cl 4.83 4.58 3.24", "Cl 4.76 0.83 3.28", "Cl 3.08 0.90 6.13", "Cl 1.44 0.90 3.25"], "nearest_atoms_of_the_slab": ["S 0.00 0.00 0.00", "S 0.00 5.49 0.00", "S 6.34 5.49 0.00", "S 6.34 0.00 0.00", "S 4.75 2.75 0.00", "S 3.17 0.00 0.00", "S 3.17 5.49 0.00", "S 1.59 2.75 0.00", "S -1.58 2.75 0.00", "W 1.59 0.92 -1.56"]}}, "orbital_levels_from_the_vacuum_eV": {"about": "A thin slab's edges differ from a thick crystal's, and may be those of either face. An empty level within 1.2 eV of the vacuum is left out.", "r²SCAN+rVV10": {"clean_slab_over_the_whole_zone": {"highest_filled": -5.95, "lowest_empty": -3.98}, "free_adsorbate": {"highest_filled": -7.79, "lowest_empty": -1.72}, "clean_slab_on_the_mesh": {"highest_filled": -6.01, "lowest_empty": -3.9}, "with_the_adsorbate_on_the_mesh": {"highest_filled": -5.93, "lowest_empty": -3.84, "shares_of_those_on_the_adsorbate": [0.01, 0.0]}}, "HSE06": {"clean_slab_over_the_whole_zone": {"highest_filled": -6.12, "lowest_empty": -3.79}, "free_adsorbate": {"highest_filled": -8.34, "lowest_empty": -1.53}, "clean_slab_on_the_mesh": {"highest_filled": -6.19, "lowest_empty": -3.69}, "with_the_adsorbate_on_the_mesh": {"highest_filled": -6.15, "lowest_empty": -3.66, "shares_of_those_on_the_adsorbate": [0.0, 0.0]}}}, "runs_below": "They are those on the slab with its adsorbate, and any that ran out of memory. The references' had like inputs, and are left out with their warnings. The first steps were stopped after six on purpose, which the DFT code can call a failure.", "run_times": ["relaxations with a learned potential, and not DFT (56 atoms): 28 s on one shared H100.", "search for poses with the learned potential PET-MAD-S 1.6.0 and D3 (56 atoms): 412 s on 16 vCPUs (AMD EPYC).", "r²SCAN+rVV10 first steps from several poses in the DFT code, 3 runs (56 atoms): 279 to 1,071 s each on 8 vCPUs (Intel Xeon).", "r²SCAN+rVV10 relaxation, 4 runs (56 atoms): 30 to 133 s each on 8 vCPUs (AMD EPYC, Intel Xeon).", "r²SCAN+rVV10 single point, 2 runs (56 atoms): 435 to 616 s each on 8 vCPUs (Intel Xeon).", "rev-vdW-DF2 and RPBE single points (56 atoms): 83 s on 8 vCPUs (Intel Xeon).", "HSE06 single point (56 atoms): 911 s on 8 vCPUs (Intel Xeon).", "run in the DFT code that needed more memory: 2,633 s on 8 vCPUs (Intel Xeon).", "ωB97M-V single point (56 atoms): 2,774 s on 16 vCPUs (Intel Xeon)."]}